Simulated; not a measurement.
{"formula": "BaEuGa4O8", "space_group": "Imm2", "property": "electric field gradients and quadrupole couplings", "method": {"name": "r²SCAN", "program": "dft", "known_error": "In our tests on 74 crystals, none a known magnet or with a U, 83 quadrupole couplings lay typically 10% from the measured ones, but small ones can be far off, and in four salts with nearly degenerate d orbitals Fe's Mössbauer splittings were mostly 1.6 to 3 times too large."}, "notes": ["The gradients are for atoms at rest. Vzz is the tensor's principal value of largest size. A coupling is the size of eQVzz/h, for the isotope's tabulated quadrupole moment Q (Stone, IAEA, INDC(NDS)-0833, 2021). A site's number counts its element's sites in the structure's order.", "Spin–orbit coupling is left out, which can move the gradients at and beside Eu. In our tests it moved some heavy elements' by next to nothing, and Bi's in Bi₂Se₃ by over half.", "We haven't compared a gradient at Eu with measurement, so the known error doesn't cover it.", "The gradients are those of the magnetic state, whose order, uneven filling of the orbitals or slight distortion can give a site a gradient or an asymmetry that the structure's symmetry forbids. Where it makes a site's atoms differ, the largest is given. An NQR line leaves out the hyperfine field of that order, which would split it.", "The remaining notes are on the crystal's structure and ground state.", "r²SCAN can make the volume of a compound of divalent Eu 5% too small.", "r²SCAN can choose the wrong magnetic order in a metal."], "caution": "Some of these results are doubtful; see the notes after them.", "structure": {"cell": {"a": 8.397, "b": 9.28, "c": 5.234}, "sites": [["Ba", "2a", 0, 0, 0], ["Eu", "2b", 0, 0.5, 0.4317], ["Ga", "8e", 0.2075, 0.3325, 0.9596], ["O", "4c", 0.2013, 0, 0.5813], ["O", "4d", 0, 0.3225, 0.075], ["O", "8e", 0.2108, 0.3328, 0.6066]], "relaxed_in": "r²SCAN", "starting_structure": "a calculated one from the Open Quantum Materials Database"}, "values": {"sites": {"Ba": {"Vzz_1e21_V_per_m2": -11.5, "asymmetry": 0.12, "isotope": "137Ba", "quadrupole_coupling_size_MHz": 65.5, "highest_NQR_line_MHz": 32.8}, "Eu": {"Vzz_1e21_V_per_m2": -12.3, "asymmetry": 0.56, "isotope": "151Eu", "quadrupole_coupling_size_MHz": 269, "highest_NQR_line_MHz": 76.5}, "Ga": {"Vzz_1e21_V_per_m2": 2.47, "asymmetry": 0.72, "Vzz_axis": "at 29° to its shortest bond (to O)", "isotope": "69Ga", "quadrupole_coupling_size_MHz": 10.2, "highest_NQR_line_MHz": 5.52}, "O1": {"Vzz_1e21_V_per_m2": 6.69, "asymmetry": 0.79, "isotope": "17O", "quadrupole_coupling_size_MHz": 4.14, "highest_NQR_line_MHz": 1.13}, "O2": {"Vzz_1e21_V_per_m2": 7.55, "asymmetry": 0.25, "isotope": "17O", "quadrupole_coupling_size_MHz": 4.68, "highest_NQR_line_MHz": 1.39}, "O3": {"Vzz_1e21_V_per_m2": 6.81, "asymmetry": 0.91, "isotope": "17O", "quadrupole_coupling_size_MHz": 4.21, "highest_NQR_line_MHz": 1.13}}}, "ground_state": {"method": "r²SCAN", "program": "dft", "energy_above_hull_meV_per_atom": 12, "magnetic_order": "ferromagnetic", "kind_of_order_is_decided_in_this_method": false}, "notes_on_the_results": {"notes": ["By Löwdin's projections, Ga's p orbital along the axis of Vzz holds 0.42 electrons, and the two across it 0.44 each on average. These counts move charge from anions to cations, so they compare only between sites with like neighbours, and to about 0.03 electron. In our tests an imbalance of under 0.2 electron followed the gradient poorly.", "At Ba, Eu, O1, O2 and O3, a coarser mesh of k-points may change the gradient by up to a quarter, or by 0.04 × 10²¹ V/m² where it is small.", "Where the asymmetry is near 1, Vzz's sign and axis say little.", "The remaining notes are on the crystal's structure and ground state.", "Going by its formulas, the lowest mixture of competing phases holds more trivalent Eu than the crystal does. r²SCAN binds that ion too weakly, and so puts the crystal too low against that mixture.", "The magnetic order is undecided, since the lowest states are too close to rank with confidence.", "r²SCAN puts europium's filled 4f states too high, which often closes a gap, and then makes its magnetic order unreliable. In that functional the crystal's electrons nearly fill whole bands, so the real one may well be a semiconductor."]}, "run_times": {"this_property": ["r²SCAN single point with electric field gradients, 2 runs (14 atoms, spin-polarised): 1.8 min (500 k-points) and 3.0 min (1,008 k-points) on 16 vCPUs (Intel Xeon).", "r²SCAN single point (14 atoms, 576 k-points, spin-polarised): 55 s on 16 vCPUs (AMD EPYC).", "Together these used 91 vCPU-minutes."]}}